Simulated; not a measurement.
{"formula": "Tl3NpSb3S8", "space_group": "R-3m", "property": "magnetic ordering temperature, exchange couplings and magnons", "method": {"name": "r²SCAN linear response, with a classical Monte Carlo", "program": "The DFT code and UppASD 6.0.2", "known_error": "Our tests had too few crystals with such spins to give its error."}, "notes": ["These values belong to the calculated collinear order, which may well not be the real one, and another order would have others.", "The spins are turned slightly, with all the electrons free to relax, and the energy is mapped on E = −Σ J e·e over pairs of unit vectors, so a positive J favours parallel spins.", "The response is on a k-mesh of 48 points, with 312 empty bands and a smearing of 0.05 eV.", "The Curie–Weiss temperature is much rougher than an ordering temperature, and can have the wrong sign where couplings compete.", "With the same couplings, quantum spins S would have mean-field and Curie–Weiss temperatures (S + 1)/S times as large as these classical ones.", "The remaining notes are on the crystal's structure and ground state.", "A partly filled 5f shell has several states in r²SCAN, and a calculation can end in one that is up to 0.1 eV per atom above the lowest, with another gap and another ranking of the magnetic orders.", "The ground state's moments on neptunium are the spins alone, without the orbital moments that spin–orbit coupling brings. The real moments on neptunium, and their order, may be quite different, or they may vanish.", "r²SCAN puts the filled 5f levels of neptunium too high and the empty ones too low, so the real gap may be much wider than r²SCAN's.", "With spin–orbit coupling a gap in r²SCAN+rVV10 is usually too narrow, so it needn't be nearer the real one than the gap without.", "r²SCAN+rVV10 can choose the wrong magnetic order, or give one to a crystal that really has none."], "caution": "Some of these results are doubtful; see the notes after them.", "values": {"neel_temperature_K": null}, "structure": {"cell": {"a": 7.982, "c": 22.105}, "sites": [["Tl", "9d", 0.5, 0, 0.5], ["Np", "3a", 0, 0, 0], ["Sb", "9e", 0.5, 0, 0], ["S", "6c", 0, 0, 0.2644], ["S", "18h", 0.1637, 0.8363, 0.0668]], "relaxed_in": "r²SCAN+rVV10", "starting_structure": "a calculated one from the Alexandria database"}, "ground_state": {"method": "r²SCAN+rVV10", "program": "dft", "energy_above_hull_meV_per_atom": 42, "magnetic_order": "antiferromagnetic", "kind_of_order_is_decided_in_this_method": false}, "notes_on_the_results": {"notes": ["Because of the f moments of Np, none of the figures below is given as a value.", "In this calculation it is an insulator, with a gap of 0.50 eV. That is judged on a k-mesh, between whose points so narrow a gap may close. Its spins are Np 3.00 μB, with what they induce around them. Spin–orbit coupling is left out, and the functional describes the f moments of Np badly, so what follows may be far from the truth.", "The chief couplings in meV, each with the first atom's number of such neighbours and how their spins lie: Np–Np −0.34 (6 at 7.98 Å, 67% opposed), −0.02 (6 at 8.69 Å, 67% opposed).", "All of one atom's couplings add up to: Np +0.69 meV. In such a sum each counts as positive where it favours this order. The model fades them out between 7 and 14 Å, and each sum is of the faded ones, though the chief couplings are given whole. Pairs that the crystal's symmetry relates have different couplings in this order, which no Heisenberg model on a rigid lattice would give. The couplings are therefore averaged, and then add up to: Np +0.67 meV. In the model, parallel spins lie 1.4 meV per spin above this order, with the structure held.", "Cooled in UppASD, the model ends in a spiral or canted state, 0.16 meV per spin below this order. That gain is 32.1% of the cooled state's energy. In that state the Np–Np pairs at 7.98 Å that are parallel in this order have a mean cosine of −0.50, and the Np–Np pairs at 7.98 Å that are opposed in this order have a mean cosine of −0.50. That is for the averaged couplings. With those that were calculated, a small turn lowers this order's energy markedly, so a canted state or another order may lie lower.", "In a classical Monte Carlo (UppASD) the cooled state orders at 1.2 K, against 3.8 K in mean field. That state isn't the collinear order that was calculated. Couplings from small turns may not hold so far from the calculated order, so they suggest only that turning some spins would lower it. In one direction its order has next to no stiffness, since its layers or chains are hardly coupled or since couplings cancel, and a lone layer or chain of such spins never quite orders. So the Monte Carlo's figure is only an estimate: the temperature at which the order spreads across the finite sample that was simulated, or across one of its layers. Whether and where the real crystal orders would depend on its anisotropy and on quantum fluctuations, which are left out. The Curie–Weiss temperature is −8.1 K for these classical spins.", "In our tests this response put near neighbours' couplings up to about 4 meV too far in favour of the order that it started from. With couplings as weak as these, that can decide whether the order is stable, and raise its temperature and its magnons' energies and speeds.", "The remaining notes are on the crystal's structure and ground state.", "The ground state's band edges weren't searched for again with spin–orbit coupling, so its gap with that may be too wide.", "Its orders lie further apart than couplings of spins could put them, mostly by their fillings of the 5f orbitals, so the order is in doubt."]}, "run_times": {"this_property": ["r²SCAN single point (30 atoms, 18 k-points, spin-polarised, light settings): 15 s on 16 vCPUs (AMD EPYC).", "r²SCAN single point with exchange couplings (30 atoms, 48 k-points, spin-polarised): 9.1 min on 32 vCPUs (Intel Xeon).", "UppASD, classical Heisenberg Monte Carlo temperature scan with the model's ground state (2 spins and 24 couplings per cell, supercells of some thousands of spins): 73 s on 16 vCPUs (AMD EPYC).", "Together these used 5.2 vCPU-hours."]}}